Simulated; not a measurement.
{"formula": "NiIr5", "space_group": "Cmmm", "property": "Mössbauer parameters", "of": {"nucleus": "193Ir"}, "method": {"name": "r²SCAN", "program": "dft", "known_error": "These runs use the DFT code's usual PAW data, as the ground state did."}, "notes": ["The hyperfine field rests on the calculated magnetic order, leaves out its orbital and dipolar parts, which can be as large, and isn't given as a value. It has hardly been tested at this nucleus, and may be several times off.", "Spin–orbit coupling is left out, which can move the gradients at and beside Ir. In our tests it moved some heavy elements' by next to nothing, and Bi's in Bi₂Se₃ by over half.", "The gradients are those of the magnetic state, whose order, uneven filling of the orbitals or slight distortion can give a site a gradient or an asymmetry that the structure's symmetry forbids.", "The remaining notes are on the crystal's structure and ground state.", "r²SCAN can give a metal moments that are too large, or that the real one lacks, and can choose the wrong order."], "caution": "The crystal's structure or ground state is in some doubt; see the notes after the results.", "structure": {"cell": {"a": 3.813, "b": 11.397, "c": 3.793}, "sites": [["Ni", "2a", 0, 0, 0], ["Ir", "2c", 0.5, 0, 0.5], ["Ir", "4i", 0, 0.3311, 0], ["Ir", "4j", 0, 0.1636, 0.5]], "relaxed_in": "r²SCAN", "starting_structure": "a calculated one from the Alexandria database"}, "values": {"sites": {"Ir1": {"isomer_shift_mm_per_s": 0.21, "quadrupole_splitting_mm_per_s": -1.29, "Vzz_1e21_V_per_m2": -8.31, "asymmetry": 0.18, "Vzz_axis": "along b", "contact_hyperfine_field_T": null}, "Ir2": {"isomer_shift_mm_per_s": 0.26, "quadrupole_splitting_mm_per_s": -0.77, "Vzz_1e21_V_per_m2": -4.94, "asymmetry": 0.29, "Vzz_axis": "along c", "contact_hyperfine_field_T": null}, "Ir3": {"isomer_shift_mm_per_s": 0.23, "quadrupole_splitting_mm_per_s": -0.6, "Vzz_1e21_V_per_m2": -3.89, "asymmetry": 0.17, "Vzz_axis": "along a", "contact_hyperfine_field_T": null}}, "mean_isomer_shift_mm_per_s": 0.24}, "ground_state": {"method": "r²SCAN", "program": "dft", "energy_above_hull_meV_per_atom": 49, "magnetic_order": "ferromagnetic", "kind_of_order_is_decided_in_this_method": false}, "notes_on_the_results": {"notes": ["The parameters are for atoms at rest. Velocities are for the γ ray of 73 keV. The splitting has the sign of eQVzz, for the ground level's tabulated quadrupole moment Q of +751 mb (Stone, IAEA, INDC(NDS)-0833, 2021). A site's number counts its element's sites in the structure's order.", "At Ir1 the calculation gives a contact hyperfine field of −12.3 T, counted as positive along the crystal's net spin moment.", "At Ir2 the calculation gives a contact hyperfine field of −14.8 T, counted as positive along the crystal's net spin moment.", "At Ir3 the calculation gives a contact hyperfine field of −10.6 T, counted as positive along the crystal's net spin moment.", "By Löwdin's projections in the DFT code, Ir1's d orbitals hold 7.90 electrons, and dxy + dx²−y² − (dxz + dyz)/2 − dz² is +0.07, with z along the axis of Vzz; Ir2's d orbitals hold 7.86 electrons, and dxy + dx²−y² − (dxz + dyz)/2 − dz² is 0.00, with z along the axis of Vzz; Ir3's d orbitals hold 7.90 electrons, and dxy + dx²−y² − (dxz + dyz)/2 − dz² is +0.03, with z along the axis of Vzz. These counts move charge from anions to cations, so they compare only between sites with like neighbours, and to about 0.03 electron. A positive imbalance makes Vzz more positive, but uneven p orbitals, which aren't counted, often outweigh it.", "The isomer shift is against Ir metal, from the density at the nucleus by a straight line that is fitted to the measured shifts of 7 sites. So few sites make the known error itself unsure, and five of them are complex ions, which we calculated in salts of our own choice.", "The remaining notes are on the crystal's structure and ground state.", "Another structure of this formula, one from Alexandria in space group Pmmn, lies 11 meV per atom below the crystal.", "The magnetic order is undecided, since the lowest states are too close to rank with confidence."]}, "run_times": {"this_property": ["r²SCAN single point with electric field gradients (6 atoms, 4,500 k-points, spin-polarised): 2.0 min on 16 vCPUs (Intel Xeon).", "r²SCAN single point with electric field gradients on a coarser k-mesh as a check (6 atoms, 2,304 k-points, spin-polarised): 2.1 min on 4 vCPUs (Intel Xeon).", "r²SCAN single point (6 atoms, 1,536 k-points, spin-polarised): 43 s on 16 vCPUs (AMD EPYC).", "Together these used 52 vCPU-minutes."]}}